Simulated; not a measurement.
{"series": "Responses to fields and strains: GaN with 8 X on cation sites and 8 Hf on cation sites, in a cell of 48 formula units, as a film at 0% strain", "what_changes": "the element X", "about": "These values are gathered from the members' own records, and the series may have further members that aren't given here. A pair of members is compared in the methods that have both. The methods disagree on it if two put it in opposite orders, each by more than any stated margin, and it's otherwise too close to tell if one is within that margin. Signs are counted likewise. A percentage is null where the mean size is within the margin. Agreement between methods doesn't show that they're right.", "quantities": [{"quantity": "the wurtzite phase's static permittivity along c", "methods_and_checks": ["DFT, for one domain at 0 K, from structures that the learned potential PET-MAD proposed. Each functional has its own relaxations. Against measurements, the static permittivity of stress-free cells in r²SCAN+rVV10 had errors of +0 to +1% (2 values) in GaN."], "members": [{"member": "Mg", "r²SCAN+rVV10": 12.33, "r²SCAN": 12.34, "PBEsol": 13.09, "LDA": 12.75}, {"member": "Ca", "r²SCAN+rVV10": 13.45, "r²SCAN": 13.72, "PBEsol": 14.26, "LDA": 13.69}, {"member": "Zn", "r²SCAN+rVV10": 13.39, "r²SCAN": 13.39, "PBEsol": 14.25, "LDA": 13.89}], "agreement": {"margin": 0.05, "all methods": {"on_each_member's_sign": {"agree": 3, "disagree": 0}, "on_each_pair's_order": {"agree": 2, "disagree": 1}}, "r²SCAN against r²SCAN+rVV10": {"on_each_member's_sign": {"agree": 3, "disagree": 0}, "on_each_pair's_order": {"agree": 3, "disagree": 0}, "mean_difference": 0.0933, "mean_absolute_difference_as_percent_of_the_mean_size": 0.7, "mean_absolute_difference_in_changes_between_members_as_percent_of_their_mean_size": 24.1}, "PBEsol against r²SCAN+rVV10": {"on_each_member's_sign": {"agree": 3, "disagree": 0}, "on_each_pair's_order": {"agree": 2, "disagree": 0, "too_close_to_tell": 1}, "mean_difference": 0.81, "mean_absolute_difference_as_percent_of_the_mean_size": 6.2, "mean_absolute_difference_in_changes_between_members_as_percent_of_their_mean_size": 8.9}, "LDA against r²SCAN+rVV10": {"on_each_member's_sign": {"agree": 3, "disagree": 0}, "on_each_pair's_order": {"agree": 2, "disagree": 1}, "mean_difference": 0.387, "mean_absolute_difference_as_percent_of_the_mean_size": 3.0, "mean_absolute_difference_in_changes_between_members_as_percent_of_their_mean_size": 23.2}}}, {"quantity": "the wurtzite phase's e33, in C/m²", "methods_and_checks": ["DFT, for one domain at 0 K, from structures that the learned potential PET-MAD proposed. Each functional has its own relaxations. This quantity wasn't checked against measurements in GaN."], "members": [{"member": "Mg", "r²SCAN+rVV10": 1.66, "r²SCAN": 1.55, "PBEsol": 1.6, "LDA": 1.72}, {"member": "Ca", "r²SCAN+rVV10": 1.42, "r²SCAN": 1.3, "PBEsol": 1.39, "LDA": 1.51}, {"member": "Zn", "r²SCAN+rVV10": 1.61, "r²SCAN": 1.47, "PBEsol": 1.57, "LDA": 1.73}], "agreement": {"margin": 0.015, "all methods": {"on_each_member's_sign": {"agree": 3, "disagree": 0}, "on_each_pair's_order": {"agree": 2, "disagree": 0, "too_close_to_tell": 1}}, "r²SCAN against r²SCAN+rVV10": {"on_each_member's_sign": {"agree": 3, "disagree": 0}, "on_each_pair's_order": {"agree": 3, "disagree": 0}, "mean_difference": -0.123, "mean_absolute_difference_as_percent_of_the_mean_size": 7.9, "mean_absolute_difference_in_changes_between_members_as_percent_of_their_mean_size": 12.5}, "PBEsol against r²SCAN+rVV10": {"on_each_member's_sign": {"agree": 3, "disagree": 0}, "on_each_pair's_order": {"agree": 3, "disagree": 0}, "mean_difference": -0.0433, "mean_absolute_difference_as_percent_of_the_mean_size": 2.8, "mean_absolute_difference_in_changes_between_members_as_percent_of_their_mean_size": 12.5}, "LDA against r²SCAN+rVV10": {"on_each_member's_sign": {"agree": 3, "disagree": 0}, "on_each_pair's_order": {"agree": 2, "disagree": 0, "too_close_to_tell": 1}, "mean_difference": 0.09, "mean_absolute_difference_as_percent_of_the_mean_size": 5.8, "mean_absolute_difference_in_changes_between_members_as_percent_of_their_mean_size": 25.0}}}, {"quantity": "the wurtzite phase's d33 with its plane clamped, in pm/V", "methods_and_checks": ["DFT, for one domain at 0 K, from structures that the learned potential PET-MAD proposed. Each functional has its own relaxations. This quantity wasn't checked against measurements in GaN."], "members": [{"member": "Mg", "r²SCAN+rVV10": 6.58, "r²SCAN": 6.11, "PBEsol": 6.71, "LDA": 6.87}, {"member": "Ca", "r²SCAN+rVV10": 6.39, "r²SCAN": 5.86, "PBEsol": 6.61, "LDA": 6.82}, {"member": "Zn", "r²SCAN+rVV10": 5.88, "r²SCAN": 5.36, "PBEsol": 6.08, "LDA": 6.33}], "agreement": {"margin": 0.05, "all methods": {"on_each_member's_sign": {"agree": 3, "disagree": 0}, "on_each_pair's_order": {"agree": 2, "disagree": 0, "too_close_to_tell": 1}}, "r²SCAN against r²SCAN+rVV10": {"on_each_member's_sign": {"agree": 3, "disagree": 0}, "on_each_pair's_order": {"agree": 3, "disagree": 0}, "mean_difference": -0.507, "mean_absolute_difference_as_percent_of_the_mean_size": 8.1, "mean_absolute_difference_in_changes_between_members_as_percent_of_their_mean_size": 8.6}, "PBEsol against r²SCAN+rVV10": {"on_each_member's_sign": {"agree": 3, "disagree": 0}, "on_each_pair's_order": {"agree": 3, "disagree": 0}, "mean_difference": 0.183, "mean_absolute_difference_as_percent_of_the_mean_size": 2.9, "mean_absolute_difference_in_changes_between_members_as_percent_of_their_mean_size": 12.9}, "LDA against r²SCAN+rVV10": {"on_each_member's_sign": {"agree": 3, "disagree": 0}, "on_each_pair's_order": {"agree": 2, "disagree": 0, "too_close_to_tell": 1}, "mean_difference": 0.39, "mean_absolute_difference_as_percent_of_the_mean_size": 6.2, "mean_absolute_difference_in_changes_between_members_as_percent_of_their_mean_size": 22.9}}}, {"quantity": "the wurtzite phase's thickness coupling kt², in %", "methods_and_checks": ["DFT, for one domain at 0 K, from structures that the learned potential PET-MAD proposed. Each functional has its own relaxations. This quantity wasn't checked against measurements in GaN."], "members": [{"member": "Mg", "r²SCAN+rVV10": 9.1, "r²SCAN": 8.0, "PBEsol": 8.5, "LDA": 9.5}, {"member": "Ca", "r²SCAN+rVV10": 7.1, "r²SCAN": 5.9, "PBEsol": 6.8, "LDA": 7.8}, {"member": "Zn", "r²SCAN+rVV10": 7.4, "r²SCAN": 6.2, "PBEsol": 7.0, "LDA": 8.2}], "agreement": {"margin": 0.15, "all methods": {"on_each_member's_sign": {"agree": 3, "disagree": 0}, "on_each_pair's_order": {"agree": 3, "disagree": 0}}, "r²SCAN against r²SCAN+rVV10": {"on_each_member's_sign": {"agree": 3, "disagree": 0}, "on_each_pair's_order": {"agree": 3, "disagree": 0}, "mean_difference": -1.17, "mean_absolute_difference_as_percent_of_the_mean_size": 14.8, "mean_absolute_difference_in_changes_between_members_as_percent_of_their_mean_size": 5.0}, "PBEsol against r²SCAN+rVV10": {"on_each_member's_sign": {"agree": 3, "disagree": 0}, "on_each_pair's_order": {"agree": 3, "disagree": 0}, "mean_difference": -0.433, "mean_absolute_difference_as_percent_of_the_mean_size": 5.5, "mean_absolute_difference_in_changes_between_members_as_percent_of_their_mean_size": 15.0}, "LDA against r²SCAN+rVV10": {"on_each_member's_sign": {"agree": 3, "disagree": 0}, "on_each_pair's_order": {"agree": 3, "disagree": 0}, "mean_difference": 0.633, "mean_absolute_difference_as_percent_of_the_mean_size": 8.1, "mean_absolute_difference_in_changes_between_members_as_percent_of_their_mean_size": 20.0}}}, {"quantity": "the wurtzite phase's C33, in GPa", "methods_and_checks": ["DFT, for one domain at 0 K, from structures that the learned potential PET-MAD proposed. Each functional has its own relaxations. Against measurements, the stiffness of stress-free cells in r²SCAN+rVV10 had errors of −2 to +5% (5 values) in GaN."], "members": [{"member": "Mg", "r²SCAN+rVV10": 253.0, "r²SCAN": 253.0, "PBEsol": 239.0, "LDA": 251.0}, {"member": "Ca", "r²SCAN+rVV10": 222.0, "r²SCAN": 221.0, "PBEsol": 210.0, "LDA": 221.0}, {"member": "Zn", "r²SCAN+rVV10": 274.0, "r²SCAN": 274.0, "PBEsol": 259.0, "LDA": 274.0}], "agreement": {"margin": 1.5, "all methods": {"on_each_member's_sign": {"agree": 3, "disagree": 0}, "on_each_pair's_order": {"agree": 3, "disagree": 0}}, "r²SCAN against r²SCAN+rVV10": {"on_each_member's_sign": {"agree": 3, "disagree": 0}, "on_each_pair's_order": {"agree": 3, "disagree": 0}, "mean_difference": -0.333, "mean_absolute_difference_as_percent_of_the_mean_size": 0.1, "mean_absolute_difference_in_changes_between_members_as_percent_of_their_mean_size": 1.9}, "PBEsol against r²SCAN+rVV10": {"on_each_member's_sign": {"agree": 3, "disagree": 0}, "on_each_pair's_order": {"agree": 3, "disagree": 0}, "mean_difference": -13.7, "mean_absolute_difference_as_percent_of_the_mean_size": 5.5, "mean_absolute_difference_in_changes_between_members_as_percent_of_their_mean_size": 5.8}, "LDA against r²SCAN+rVV10": {"on_each_member's_sign": {"agree": 3, "disagree": 0}, "on_each_pair's_order": {"agree": 3, "disagree": 0}, "mean_difference": -1.0, "mean_absolute_difference_as_percent_of_the_mean_size": 0.4, "mean_absolute_difference_in_changes_between_members_as_percent_of_their_mean_size": 3.8}}}]}